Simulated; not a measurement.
{"formula": "VCoNi2", "space_group": "I-4m2", "property": "magnetic ground state among collinear orders", "method": {"name": "r²SCAN", "program": "dft", "known_error": "On metals of V to Ni other than oxides and halides in our tests, it told rightly whether a magnet has a net moment or is an antiferromagnet in 82 of 96, made strong magnets' net moments 14% too large on average, and gave moments to 13 of 22 that have no magnetic order. Its competing phases and elements may have used any of our builds. Put on one zero, their energies agreed within 0.13 meV per atom in nine of ten, but about one magnetic run in fifty ended in another state."}, "notes": ["The moments are spins alone, and a site's is that within a sphere whose radius is about 0.4 of its atom's shortest bond.", "A label such as Ni1 counts that element's sites, in the structure's order.", "Moments that are too large can reverse the polarisation's sign, as they do in iron.", "r²SCAN puts the magnetic metals Cr, Fe and Co too low in energy beside many of their compounds, so one that has been made can seem unstable, most of all where that element is among its competing phases.", "In our tests r²SCAN made most magnetic metals' net moments too large, a few by over half. A weak moment can be several times too large, and even a large one may not be real."], "caution": "Some of these results are doubtful; see the notes after them.", "structure": {"cell": {"a": 3.55, "c": 6.985}, "sites": [["V", "2a", 0, 0, 0], ["Co", "2c", 0, 0.5, 0.25], ["Ni", "2b", 0, 0, 0.5], ["Ni", "2d", 0, 0.5, 0.75]], "relaxed_in": "r²SCAN", "starting_structure": "a calculated one from the Alexandria database"}, "values": {"magnetic_order": "ferrimagnetic", "kind_of_order_is_decided_in_this_method": true, "net_moment_μB_per_formula_unit": 0.71, "magnetisation_T": 0.19, "site_moments_μB": {"V": -0.79, "Co": 1.43, "Ni1": 0.23, "Ni2": 0.07}, "spin_polarisation_at_fermi_level_percent": -38, "list_of_orders": [{"order": "the ground state's order (spins opposed in all of the Co–V pairs at 2.49 Å, none of the Co–Co pairs at 3.55 Å, none at 4.30 Å and none at 6.99 Å)", "energy_meV_per_magnetic_atom": 0}, {"order": "spins opposed in 3/4 of the Co–V pairs at 2.49 Å, half of the Co–Co pairs at 3.55 Å, half at 4.30 Å and all at 6.99 Å (0.3 μB on V)", "energy_meV_per_magnetic_atom": 32}, {"order": "spins opposed in all of the Co–Co pairs at 3.55 Å, half at 4.30 Å and none at 6.99 Å (no moment on V)", "energy_meV_per_magnetic_atom": 43}]}, "ground_state": {"method": "r²SCAN", "program": "dft", "energy_above_hull_meV_per_atom": 38}, "notes_on_the_results": {"notes": ["By their coarse meshes of k-points, the list's energies can be several meV off.", "The polarisation is averaged over about 0.1 eV, and is negative since it favours the minority spin.", "Another structure of this formula, one built by analogy with a form of TaCoNi₂, in space group Amm2, lies 14 meV per atom below the crystal.", "Spins are opposed in all of the Co–V pairs at 2.49 Å and in none of the Co–Co pairs at 3.55 Å.", "This is the lowest state found from ten collinear starts. The list's distances and energies, per V or Co atom, are from rougher runs with fewer k-points, on the structure relaxed from parallel spins. Some spins of a parallel start turned over by themselves, so there is no relaxed parallel state to compare with. The list leaves out further states, from +46 up."]}}